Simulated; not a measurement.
{"property": "core-level binding energies and their shifts (XPS)", "surface": "Ir(111), with a quarter layer of O in fcc hollows (2×2)", "species": "CoCp(CO)2 (dicarbonyl(cyclopentadienyl)cobalt), after a reaction on the surface. It is split into C6H5CoO (bonded to the surface's Ir) and CO (bonded to the surface's Ir). Within the adsorbate 1 Co–C bond opened.", "structure_from": "r²SCAN+rVV10 in our DFT code relaxed it, after a search with a learned potential. That search was for the whole adsorbate and met this product on the way, so other products may lie lower, and the barrier to it wasn't calculated. In that functional it lies at -3.46 eV from the clean slab and the free adsorbate.", "series": ["Core levels of the products of the adsorption of compounds of Co on Ir(111), with a quarter layer of O in fcc hollows (2×2), changing the ligands", "Core levels of the products of the adsorption of CoCp(CO)2 on metals with adsorbed O, changing the metal, with its usual cover of O"], "slab": "The slab was cut from the bulk crystal, with 4 atomic layers. The lowest 2 are held at the bulk's places. Here its cell has 64 Ir, 6 O, Co, 7 C and 5 H in all, on 1.02 nm², which makes 0.98 of the added species per nm².", "definition": "A binding energy is the energy that takes one electron out of that atom's core shell, with the other electrons relaxed and the nuclei held, as in the main line of an X-ray photoelectron spectrum (XPS). It counts from the Fermi level. For a shift from a gas, the clean face's work function is added. A shift is this line less the other, so that a positive one is a higher binding energy. Its initial-state part is the change in the depth of the shell's Kohn–Sham level without a hole, and its final-state part is the rest, which is negative where the hole is better screened. Satellites, multiplets and vibrations are left out.", "method": "Plane-wave PAW DFT in VASP 6.6.1, in r²SCAN, RPBE and PBEsol, all on that one structure, with a cutoff of 450 eV, real-space projectors, Gaussian smearing of 0.15 eV, a shifted 3×3 mesh, and the Coulomb kernel cut off across the vacuum. The PAW files are Ir, O, Co, C and H. Each energy is the difference of two self-consistent total energies, with and without the hole (ΔSCF). The hole is spherical and has no spin, and the rest of the core is frozen. The runs have no spin. The electron goes to the Fermi level. Our own classical correction, for a charge and its mirror image with the calculated dipole, takes out the repulsion of the hole's periodic images. Charges are Bader's, from critic2, and count the hole's own. They're only a rough guide to a shift, since a hole makes its atom's basin swell, and the border between two atoms of one element moves easily. So a species' gain of Bader electrons overstates what the hole draws from the slab, most of all where its atom is bonded to the surface. A bond here is a distance within about 0.4 Å of the sum of two covalent radii.", "scale": "The calculation gives only differences, so each functional is made to match one measured line of each element, which no shift depends on: Co 2p3/2 at 778.06 eV from the Fermi level in CoTe₂ (as given by Shelke et al., 2025); O 1s at 539.9 eV in H2O gas (as given by Ozaki et al., 2016); C 1s at 290.84 eV in CH4 gas (as given by Wang and Chong, 2025); Ir 4f7/2 at 60.8 eV from the Fermi level in iridium (as given by the X-Ray Data Booklet).", "known_errors": "Our lab check was on faces of metals, clean and with atoms or small molecules. r²SCAN missed 19 measured shifts of the substrate's own top atoms by 0.07 eV on average, or 20% of their mean size (RPBE by 0.06 eV and PBEsol by 0.06 eV), and by 0.1 at most, and had the right sign in 15 of the 15 of 0.2 eV or more. It missed 34 binding energies by 0.20 eV on average, or 0.05% (RPBE by 0.26 eV and PBEsol by 0.27 eV), and by 0.7 at most. In a change of those from one species or surface to another it missed by 0.29 eV, or 23% of the changes' mean size. That met our own marks. It had no case like this one, with such a species on this sort of substrate, so these values' errors may be larger. A transition metal's own line in a compound is less sure: r²SCAN missed 6 measured shifts of Ti, Cr, Fe and Co between gases by 0.45 eV on average, or 18% (HSE06 by 0.30 eV). The scale of Co is set in a metallic crystal, and carries over to other materials less well. On such scales r²SCAN's binding energies of gases were off from measurements by -0.1 to +0.1 eV for Sn, -1.2 to -0.3 eV for Ti, -1.1 to -0.3 eV for Cr, +0.3 to +0.4 eV for Fe and +0.2 to +0.9 eV for Co (at most 0.3%), and no other element was tested. A distance between such a line and another element's has that error too, and shifts between like compounds should be surer. On the molecules by which we chose the PAW files, r²SCAN's shifts differed on average from those of all-electron PySCF, whose whole core relaxes, by 0.04 eV for Co (5%; 2 molecules; 0.17 eV in the final-state part alone), 0.03 eV for O (2%; 8 molecules; 0.05 eV in the final-state part alone) and 0.05 eV for C (1%; 10 molecules; 0.03 eV in the final-state part alone). No all-electron calculation has tested the frozen core of Ir. In tests on Al, Cu or Ru, a line moved by 0.02 eV on average and 0.07 at most with the holes twice as far apart, at the same coverage (6 holes, in PBEsol); by 0.01 eV on average and 0.02 at most with a finer k-mesh (6 holes, in PBEsol); by 0.04 eV on average and 0.14 at most with a cutoff of 600 eV and exact projectors (6 holes, in r²SCAN). At the top of a tall species the holes' distance moved one by 0.11 eV. No thicker slab of a metal was tested. No shift of a surface species from a free molecule was checked against measurements, and such a one also has the error of the face's vacuum level. The lines are for this coverage, and include the field of the species in the other cells. In three PBEsol tests outside metals, a quarter of the coverage moved a line by 0.14 to 0.37 eV, or 14 to 27% of the species' change to the vacuum level. A line also depends on its structure: bonds 0.02 Å shorter moved one molecule's Hf 4f by 0.22 eV.", "not_calculated": "The lines of 1 further sort of atom in or beside the species.", "substrate": {"about": "Its own lines are of a hole in a supercell of 64 atoms of the bulk crystal, at the slab's calculated lattice. The scales' crystals have lattices of their own, so even a pure metal's line can differ a little from the one that sets its scale.", "binding_energy_eV": {"Ir 4f7/2": {"r²SCAN": 60.81, "RPBE": 60.81, "PBEsol": 60.81}}, "clean_face's_work_function_eV": {"r²SCAN": 5.71, "RPBE": 5.47, "PBEsol": 5.73}, "work_function_with_the_species_in_r²SCAN_eV": 4.69}, "lines": [{"line": "Co 2p3/2", "atom": "Co1", "which_is": "Co in C6H5CoO, bonded to 6 C, and to 2 Ir of the surface", "atoms_like_it_with_itself": 1, "bond_lengths_ang": {"C": [1.8, 2.05, 2.06, 2.06, 2.08, 2.09], "surface Ir": [2.52, 2.52]}, "height_over_the_clean_face's_outermost_heavy_atom_ang": 1.0, "binding_energy_eV": {"r²SCAN": 778.89, "RPBE": 778.86, "PBEsol": 778.88}, "shifts": [{"from": "free CoCp(CO)2's Co bonded to 7 C", "eV": {"r²SCAN": -1.87, "RPBE": -2.0, "PBEsol": -1.82}, "initial-state_part_in_r²SCAN_eV": 1.36, "final-state_part_in_r²SCAN_eV": -3.23}], "in_r²SCAN": {"bader_charge_without_and_with_the_hole_e": [0.6, 0.44], "species'_gain_of_bader_electrons_with_the_hole": 1.07, "correction_for_the_hole's_images_already_included_eV": 0.0}}, {"line": "O 1s", "atom": "O2", "which_is": "O in C6H5CoO, bonded to C, and to Ir of the surface", "atoms_like_it_with_itself": 1, "bond_lengths_ang": {"C": [1.24], "surface Ir": [2.2]}, "height_over_the_clean_face's_outermost_heavy_atom_ang": 0.9, "binding_energy_eV": {"r²SCAN": 531.02, "RPBE": 531.04, "PBEsol": 531.18}, "shifts": [{"from": "free CoCp(CO)2's O bonded to C", "eV": {"r²SCAN": -2.29, "RPBE": -2.36, "PBEsol": -2.17}, "initial-state_part_in_r²SCAN_eV": 0.8, "final-state_part_in_r²SCAN_eV": -3.09}], "in_r²SCAN": {"bader_charge_without_and_with_the_hole_e": [-1.1, -0.74], "species'_gain_of_bader_electrons_with_the_hole": 0.85, "correction_for_the_hole's_images_already_included_eV": 0.0}}, {"line": "C 1s", "atom": "C3", "which_is": "C in C6H5CoO, bonded to O and Co, and to 3 Ir of the surface", "atoms_like_it_with_itself": 1, "bond_lengths_ang": {"O": [1.24], "Co": [1.8], "surface Ir": [2.09, 2.2, 2.4]}, "height_over_the_clean_face's_outermost_heavy_atom_ang": 0.4, "binding_energy_eV": {"r²SCAN": 285.6, "RPBE": 285.59, "PBEsol": 285.79}, "shifts": [{"from": "free CoCp(CO)2's C bonded to O and Co", "eV": {"r²SCAN": -1.52, "RPBE": -1.48, "PBEsol": -1.35}, "initial-state_part_in_r²SCAN_eV": 1.71, "final-state_part_in_r²SCAN_eV": -3.23}], "in_r²SCAN": {"bader_charge_without_and_with_the_hole_e": [0.59, -0.14], "species'_gain_of_bader_electrons_with_the_hole": 1.11, "correction_for_the_hole's_images_already_included_eV": 0.0}}, {"line": "C 1s", "atom": "C4", "which_is": "C in CO, bonded to O, and to Ir of the surface", "atoms_like_it_with_itself": 1, "bond_lengths_ang": {"O": [1.15], "surface Ir": [1.83]}, "height_over_the_clean_face's_outermost_heavy_atom_ang": 0.8, "binding_energy_eV": {"r²SCAN": 286.19, "RPBE": 286.0, "PBEsol": 286.2}, "shifts": [{"from": "free CoCp(CO)2's C bonded to O and Co", "eV": {"r²SCAN": -0.92, "RPBE": -1.08, "PBEsol": -0.93}, "initial-state_part_in_r²SCAN_eV": 1.73, "final-state_part_in_r²SCAN_eV": -2.65}], "in_r²SCAN": {"bader_charge_without_and_with_the_hole_e": [1.0, 0.31], "species'_gain_of_bader_electrons_with_the_hole": 1.13, "correction_for_the_hole's_images_already_included_eV": 0.0}}, {"line": "O 1s", "atom": "O5", "which_is": "O in CO, bonded to C", "atoms_like_it_with_itself": 1, "bond_lengths_ang": {"C": [1.15]}, "height_over_the_clean_face's_outermost_heavy_atom_ang": 1.9, "binding_energy_eV": {"r²SCAN": 532.27, "RPBE": 532.2, "PBEsol": 532.29}, "shifts": [{"from": "free CoCp(CO)2's O bonded to C", "eV": {"r²SCAN": -1.05, "RPBE": -1.19, "PBEsol": -1.06}, "initial-state_part_in_r²SCAN_eV": 1.27, "final-state_part_in_r²SCAN_eV": -2.32}], "in_r²SCAN": {"bader_charge_without_and_with_the_hole_e": [-1.14, -0.71], "species'_gain_of_bader_electrons_with_the_hole": 0.95, "correction_for_the_hole's_images_already_included_eV": -0.01}}, {"line": "C 1s", "atom": "C6", "which_is": "C in C6H5CoO, bonded to H, 2 C and Co", "atoms_like_it_with_itself": 5, "bond_lengths_ang": {"H": [1.08], "C": [1.42, 1.43], "Co": [2.06]}, "height_over_the_clean_face's_outermost_heavy_atom_ang": 2.9, "binding_energy_eV": {"r²SCAN": 284.24, "RPBE": 284.24, "PBEsol": 284.31}, "shifts": [{"from": "free CoCp(CO)2's C bonded to H, 2 C and Co", "eV": {"r²SCAN": -0.95, "RPBE": -1.09, "PBEsol": -0.97}, "initial-state_part_in_r²SCAN_eV": 1.28, "final-state_part_in_r²SCAN_eV": -2.23}], "in_r²SCAN": {"bader_charge_without_and_with_the_hole_e": [-0.11, -1.24], "species'_gain_of_bader_electrons_with_the_hole": 0.85, "range_of_the_like_atoms'_initial-state_shifts_from_this_one_eV": [-0.08, 0.06], "correction_for_the_hole's_images_already_included_eV": -0.04}}, {"line": "Ir 4f7/2", "atom": "Ir7", "which_is": "surface Ir bonded to O and 9 Ir, and to C and Co of the species", "atoms_like_it_with_itself": 1, "bond_lengths_ang": {"O": [2.06], "Ir": "2.64 to 2.84", "species C": [2.2], "species Co": [2.52]}, "height_over_the_clean_face's_outermost_heavy_atom_ang": -1.1, "binding_energy_eV": {"r²SCAN": 60.96, "RPBE": 60.96, "PBEsol": 60.96}, "shifts": [{"from": "the substrate's own line", "eV": {"r²SCAN": 0.16, "RPBE": 0.15, "PBEsol": 0.15}, "initial-state_part_in_r²SCAN_eV": 0.04, "final-state_part_in_r²SCAN_eV": 0.12}], "in_r²SCAN": {"bader_charge_without_and_with_the_hole_e": [0.21, 0.05], "correction_for_the_hole's_images_already_included_eV": 0.0}}, {"line": "Ir 4f7/2", "atom": "Ir8", "which_is": "surface Ir bonded to 9 Ir, and to O and C of the species", "atoms_like_it_with_itself": 1, "bond_lengths_ang": {"Ir": "2.63 to 2.80", "species O": [2.2], "species C": [2.4]}, "height_over_the_clean_face's_outermost_heavy_atom_ang": -1.3, "binding_energy_eV": {"r²SCAN": 60.47, "RPBE": 60.47, "PBEsol": 60.48}, "shifts": [{"from": "the substrate's own line", "eV": {"r²SCAN": -0.33, "RPBE": -0.33, "PBEsol": -0.32}, "initial-state_part_in_r²SCAN_eV": -0.36, "final-state_part_in_r²SCAN_eV": 0.03}], "in_r²SCAN": {"bader_charge_without_and_with_the_hole_e": [0.15, -0.02], "correction_for_the_hole's_images_already_included_eV": 0.0}}, {"line": "Ir 4f7/2", "atom": "Ir9", "which_is": "surface Ir bonded to O and 9 Ir, and to Co of the species", "atoms_like_it_with_itself": 1, "bond_lengths_ang": {"O": [2.05], "Ir": "2.63 to 2.79", "species Co": [2.52]}, "height_over_the_clean_face's_outermost_heavy_atom_ang": -1.1, "binding_energy_eV": {"r²SCAN": 60.85, "RPBE": 60.84, "PBEsol": 60.85}, "shifts": [{"from": "the substrate's own line", "eV": {"r²SCAN": 0.04, "RPBE": 0.03, "PBEsol": 0.04}, "initial-state_part_in_r²SCAN_eV": -0.03, "final-state_part_in_r²SCAN_eV": 0.07}], "in_r²SCAN": {"bader_charge_without_and_with_the_hole_e": [0.14, -0.03], "correction_for_the_hole's_images_already_included_eV": 0.0}}, {"line": "Ir 4f7/2", "atom": "Ir10", "which_is": "surface Ir bonded to O and 9 Ir, and to C of the species", "atoms_like_it_with_itself": 1, "bond_lengths_ang": {"O": [2.06], "Ir": "2.63 to 2.91", "species C": [2.09]}, "height_over_the_clean_face's_outermost_heavy_atom_ang": -1.0, "binding_energy_eV": {"r²SCAN": 60.94, "RPBE": 60.93, "PBEsol": 60.93}, "shifts": [{"from": "the substrate's own line", "eV": {"r²SCAN": 0.14, "RPBE": 0.13, "PBEsol": 0.13}, "initial-state_part_in_r²SCAN_eV": 0.02, "final-state_part_in_r²SCAN_eV": 0.12}], "in_r²SCAN": {"bader_charge_without_and_with_the_hole_e": [0.27, 0.1], "correction_for_the_hole's_images_already_included_eV": 0.0}}], "agreement_of_the_functionals": {"shifts_whose_sign_they_agree_on": 9, "shifts_whose_sign_they_disagree_on": 0, "other_shifts_within_0.1_eV_of_zero_in_one_or_more": 1, "their_mean_span": "0.10 eV, or 11% of the shifts' mean size"}, "clean_face's_top_atoms'_binding_energies_in_r²SCAN_eV": ["O bonded to 3 Ir, 0.0 Å deep: 530.22", "Ir bonded to O and 9 Ir, 1.2 Å deep: 60.71", "Ir bonded to 9 Ir, 1.3 Å deep: 60.08", "Ir bonded to 12 Ir, 3.4 Å deep: 60.88"], "structure": {"about": "In Å, with z along the outward normal. The atoms with lines are numbered, and the rest of the species and the slab's nearest atoms follow.", "cell_ang": [[10.844, 0.0, 0.0], [-5.422, 9.391, 0.0], [0.0, 0.0, 22.0]], "atoms": ["Co1 0.00 0.00 0.00", "O2 -0.31 -2.86 -0.10", "C3 -0.30 -1.70 -0.53", "C4 -3.25 1.39 -0.19", "O5 -3.45 1.39 0.94", "C6 -0.69 0.15 1.93", "Ir7 1.07 -0.94 -2.07", "Ir8 -0.28 -3.39 -2.23", "Ir9 -0.26 1.36 -2.11", "Ir10 -1.57 -0.92 -2.00", "C -0.36 1.45 1.44", "C 0.49 -0.64 1.88", "C 1.54 0.16 1.36", "C 1.02 1.45 1.10", "H -1.04 2.28 1.32", "H -1.67 -0.17 2.24", "H 0.56 -1.69 2.13", "H 2.54 -0.19 1.13", "H 1.57 2.28 0.67", "Ir -3.02 1.37 -2.00", "O -0.28 3.05 -0.94", "O 2.54 -1.84 -0.92", "O -3.08 -1.83 -0.94", "Ir -0.28 -4.89 -4.39", "Ir 1.13 -5.64 -2.19", "Ir -1.71 -5.65 -2.18", "Ir 2.45 1.36 -2.24", "Ir 1.07 -2.56 -4.41", "Ir -1.64 -2.55 -4.41", "Ir -0.29 -0.21 -4.35", "Ir 2.46 -3.40 -2.19", "Ir -3.02 -3.42 -2.18", "Ir 1.07 2.13 -4.40", "Ir -1.64 2.12 -4.39", "Ir 1.13 3.75 -2.18", "Ir 3.85 -0.97 -2.18", "Ir -1.69 3.75 -2.18", "Ir 2.43 -0.22 -4.41", "Ir -4.42 -0.97 -2.18", "Ir -2.99 -0.21 -4.39", "O -0.30 -6.45 -0.97", "Ir 5.12 1.29 -2.18"]}, "run_times": ["the ground state of a slab in VASP, in PBEsol and then RPBE and then r²SCAN (83 atoms): 2,263 s on 16 vCPUs (AMD EPYC).", "a core hole of a slab in VASP, in PBEsol and then RPBE and then r²SCAN, 10 runs (83 atoms): 1,617 to 4,829 s each on 16 vCPUs (AMD EPYC, Intel Xeon)."]}